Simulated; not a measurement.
{"fragment": "CH3N(C)CH2", "formula": "C3H5N", "face": "CoAl(110)", "about": "Part of a network of reactions for the thermal atomic layer deposition of CoAl on itself. The slab was cut from the crystal at rev-vdW-DF2's lattice (a = 2.839 Å), and is 6.2 Å thick, with its lowest 50% of atoms held and Al and Co outermost. It's the face that NiAl and RhAl have lowest in rev-vdW-DF2, and its surface energy is 5% above that of CoAl's own lowest, (210), at the middle of the film's range of chemical potentials. In rev-vdW-DF2's tests of this slab with Cl, CO and an adatom, a finer k-mesh than the energies' moved an energy of adsorption by up to 0.02 eV (0.8%), a wider cell (where the site was the same) by 0.006 eV (0.3%), and more held layers by 0.04 eV (1.9%), where the percentages are of those energies' mean size. The clean slab has no moment in rev-vdW-DF2, but r²SCAN+rVV10 has a magnetic state that is 41 meV an atom lower, which isn't used.", "method": "Plane-wave PAW DFT. rev-vdW-DF2 made the structures and vibrations, from starts that learned potentials proposed, and r²SCAN+rVV10, optB88-vdW and RPBE are single points on those structures. optB88-vdW is close kin to rev-vdW-DF2, so their agreement shows little, and RPBE has no dispersion, so it binds large fragments too weakly. A star marks what is adsorbed. Each fragment is alone in its cell on a clean face, where a film that grows is crowded and rough. Energies are electronic, with no zero-point energy unless they say so. The slab is Al32Co32, with its lowest 32 atoms held, in a cell of 0.91 nm² by 22.5 Å, with a dipole correction. Its k-mesh is 2×2 shifted for structures and 3×3 shifted for energies, which are extrapolated from a Gaussian smearing of 0.2 eV. Each energy had a search for lower electronic states. rev-vdW-DF2's also tested for a magnet, and the other methods have spin only where it found one. Free molecules and solids were relaxed in rev-vdW-DF2 too, in cells and meshes of their own, and each method has one cutoff for them and the slab. Atoms count as bonded within 1.22 times the sum of their covalent radii plus 0.1 Å, and hollows of different stacking aren't told apart. Wavenumbers are with the slab held still, so by the reduced mass the stretch of a bond to one of its atoms is too low, by up to about half where that atom is much the lighter.", "search": "The learned potential PET-MAD relaxed 112 starts, which were made by docking it at random sites. It then tried 64 changes to the lowest. Another learned potential relaxed 144 more starts. DFT relaxed 3 of the proposed structures.", "known_errors": ["Against 9 binding energies of H, O and small molecules on Ru, Rh and Ir, derived from measurements, the mean absolute error was 0.33 eV (29% of the mean size) in rev-vdW-DF2, 0.49 (43%) in r²SCAN+rVV10, 0.33 (29%) in optB88-vdW and 0.29 (25%) in RPBE. In rev-vdW-DF2, all of them were too strong. RPBE's error is mostly that of NH₃ and two alkanes, which it binds too weakly or not at all. In rev-vdW-DF2, 7 differences between them of over 0.2 eV (0.61 on average) were 25% off, and 100% had the right sign. So rev-vdW-DF2 missed our pass mark (0.2 eV and 25%, with differences under 50% off and 85% right in sign). Trends between faces are barely tested. No measured case had a halogen, a precursor or a large ligand, or was on Mo or a compound.", "A random 75 early fragments were searched again, about three times as hard and from another seed. In rev-vdW-DF2 that found a state over 0.1 eV lower (3% of a mean formation energy) in 6 of them, by at most 0.8 eV. The larger ones among them had had about 50 to 65 starts on PET-MAD, where later ones have 112."], "first_starts_that_became_something_else_on_PET-MAD": {"CH3NC* + CH2*": 1}, "formation_energy_eV": {"reaction": "3 CH4(g) + NH3(g) → CH3N(C)CH2* + 5 H2(g)", "rev-vdW-DF2": 3.02, "r²SCAN+rVV10": 3.37, "optB88-vdW": 3.09, "RPBE": 4.29, "range": "1.27 eV, 37% of their mean size (0.35 eV without RPBE)", "signs": "agree"}, "in_rev-vdW-DF2": {"bonded": "C to 2 Al and 2 Co; C to 1 Co", "bonds_to_the_slab_Å": {"C1–Co(s)": [1.77, 1.95], "C1–Al(s)": [2.45, 2.45], "C3–Co(s)": [2.07]}, "own_bonds_Å": {"C1–N2": 1.32, "N2–C3": 1.46, "C3–H4": 1.1, "C3–H5": 1.1, "N2–C6": 1.45, "C6–H7": 1.1, "C6–H8": 1.1, "C6–H9": 1.1}, "bader_charge_e": -0.74, "bader_charges_e": {"C1": -0.16, "N2": -1.16, "C3": 0.12, "H4": 0.01, "H5": 0.01, "C6": 0.34, "H7": 0.05, "H8": 0.03, "H9": 0.03}, "work_function_eV": {"clean": 5.0, "with_it": 4.0}, "d_band_centre_of_the_bonded_atoms_when_clean_eV": -0.72, "largest_move_of_a_slab_atom_Å": 0.24, "wavenumbers_cm-1": "44 100 124 133 167 259 356 382 489 556 658 844 1044 1051 1068 1132 1199 1371 1384 1422 1434 1558 2919 2929 2972 2986 3036", "poses_and_their_eV_above_it_on_the_structures_mesh": [["C to 2 Al and 2 Co; C to 1 Co", 0.0], ["C to 1 Al and 2 Co; N to 1 Al; C to 1 Al and 1 Co", 0.46], ["C to 2 Al and 2 Co", 0.52]], "structure_Å": "C1 0.00 0.00 1.19; N2 -0.32 -0.45 2.39; C3 -1.13 -1.62 2.08; H4 -2.15 -1.51 2.48; H5 -0.67 -2.54 2.47; C6 0.04 0.07 3.70; H7 0.67 0.96 3.55; H8 -0.86 0.34 4.26; H9 0.60 -0.69 4.27; Al(s) -1.80 1.09 -0.05; Al(s) 1.63 -1.34 -0.05; Co(s) 0.68 0.95 -0.14; Co(s) -0.91 -1.29 0.04"}, "run_times": ["a search for a fragment's poses with the learned potential PET-MAD (73 atoms): 529 s on 16 vCPUs (AMD EPYC).", "relaxations with a learned potential, and not DFT (73 atoms): 27 s on one shared H100.", "rev-vdW-DF2 relaxation of a slab, 4 runs (64 to 73 atoms): 17 to 143 s each on 16 vCPUs (AMD EPYC).", "rev-vdW-DF2 single point on a slab, with a search for lower electronic states, 3 runs (64 to 73 atoms): 11 to 315 s each on 16 vCPUs (AMD EPYC).", "r²SCAN+rVV10 single point on a slab, with a search for lower electronic states, 2 runs (64 to 73 atoms): 62 to 128 s each on 16 vCPUs (AMD EPYC).", "optB88-vdW single point on a slab, with a search for lower electronic states, 2 runs (64 to 73 atoms): 23 to 28 s each on 16 vCPUs (AMD EPYC).", "RPBE single point on a slab, with a search for lower electronic states, 2 runs (64 to 73 atoms): 15 to 30 s each on 16 vCPUs (AMD EPYC).", "rev-vdW-DF2 force constants of an adsorbate by finite differences in the DFT code, 2 runs (73 atoms): 287 to 301 s each on 16 vCPUs (AMD EPYC)."]}